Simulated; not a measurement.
{"property": "migration barrier of a dopant or an impurity", "host": "ZnSe", "host_structure": "zinc-blende", "guest": "Fe", "defect": "interstitial Fe", "charge": 2, "unpaired_electrons": 4, "choice_of_charge": "A rough first look in r²SCAN tried the charges +3, +2, +1 and 0. This one was taken as the lowest of those over part of the gap. It needn't be the stable one at a given Fermi level.", "definition": "The highest point of the lowest path that was found on which the guest can travel without end in at least one direction, counted from the defect's lowest form (a form is a relaxed local minimum), at a fixed charge and spin. As for diffusion in equilibrium, the path needn't pass through that form, though a guest that starts there has to get out of it first. The guest may take a host atom's site while that atom stays beside it (within 3.3 Å for the lowest form, unless the path has a lower one, and about 4.7 Å on the way, or 0.3 Å more in the larger cell). It leaves out the energy to form the defect, and any trapping at others.", "method": "Plane-wave PAW DFT in our DFT code, on the host's r²SCAN lattice, with the supercell fixed and all atoms free. Forms were relaxed from many starts and joined by climbing-image elastic bands, in r²SCAN at 420 eV, in 64 sites with 2×2×2 k-points. The search then went on from its low forms and hops in 128 sites with one mean-value k-point. In all it took 78 relaxations and 26 bands in r²SCAN. r²SCAN's barrier is from single points on the deciding structures, at 520 eV with 2×2×2 k-points. HSE06's adds to each of those the change from r²SCAN to HSE06 in the 64-site cell, where both relaxed the forms and the bands. HSE06 had no search of its own. The number of unpaired electrons was held, and a path on which it changes could be lower. A charged cell has a uniform background, and no correction, which would nearly cancel in a barrier. There is no zero-point, thermal, spin–orbit or added dispersion term.", "known_errors": "Against measured barriers of interstitials, r²SCAN missed 13 in covalent semiconductors, mostly silicon, by 0.11 eV on average (at worst 0.75 too low); 5 of H, Li and He in TiO₂, SnO₂ and In₂O₃ by 0.42 eV on average (at worst 1.15 too low); and 10 loosely measured ones, most in nitrides, by 0.43 eV on average (at worst 1.15 too low). HSE06 did about as well. None was of a halogen or in HfO₂, ZrO₂ or Al₂O₃, and a measured barrier can include trapping or be along a harder direction. The search can miss a lower form or path. A second one, with other random starts and twice the effort, moved 3 of 97 barriers by over 0.1 eV. VASP, on the same structures, came within 0.02 eV of 18 r²SCAN barriers of closed-shell defects in hosts with a gap, on average, and 0.11 at worst.", "migration_barrier_eV": {"r2SCAN": 0.52, "HSE06": null}, "r2SCAN_barrier_is_for_travel": "in all three dimensions", "why_null": {"HSE06": "The runs for its lowest form or its highest saddle gave no result."}, "directions": {"about": "These are r²SCAN's as relaxed, and those by extent count from form A. Directions and planes are in the conventional cell, and stand for their equivalents, which together may span more dimensions than one path does. All but the lowest had a lighter search, and so are upper bounds.", "r2SCAN_barriers_by_extent_of_travel_eV": {"in all three dimensions": 0.5}}, "path": {"about": "Structures and energies here are r²SCAN's as relaxed, before the final single points, and energies count from form A. A letter stands for all of a form's copies by symmetry, and a hop may be taken either way. Up to five of the lowest forms are listed, with those on the path. Other atoms than those named may lie well off their sites.", "forms": {"A": {"r2SCAN_energy_eV": 0.0, "is": "Fe between the sites. Nearest to the guest are 4 Se at 2.45 to 2.48 Å and 6 Zn at 2.95 to 3.00 Å."}, "B": {"r2SCAN_energy_eV": 0.21, "is": "Fe on a site of Zn, with a displaced Zn atom 2.7 Å from it. Nearest to the guest are 4 Se at 2.43 to 2.53 Å and 1 Zn at 2.74 Å."}, "C": {"r2SCAN_energy_eV": 0.26, "is": "Fe between the sites. Nearest to the guest are 4 Zn at 2.67 to 2.69 Å and 6 Se at 2.69 to 2.82 Å."}, "D": {"r2SCAN_energy_eV": 0.62, "is": "Fe on a site of Zn, with a displaced Zn atom 2.5 Å from it. Nearest to the guest are 4 Se at 2.45 to 2.50 Å and 1 Zn at 2.53 Å."}}, "hops": [{"hop": 1, "between": ["A", "C"], "largest_moves": "Fe by 2.5 Å", "r2SCAN_energies_along_it_eV": [0.0, 0.26, 0.5, 0.42, 0.29, 0.26], "is_the_highest": true, "its_moments_or_occupations_change_on_the_way": true}], "a_sequence_of_hops_that_repeats": [1, 1], "at_the_highest_saddle": "Nearest to the guest are 3 Se at 2.41 Å and 3 Zn at 2.63 to 2.64 Å."}, "r2SCAN_as_relaxed_by_sites_in_the_supercell_eV": {"64": 0.51, "128": 0.5, "64, for the larger cell's form and saddle": 0.51}, "structures": {"about": "The cells are the host's r²SCAN ones. The atoms are those within 4.5 Å of the guest, in Å from it, as r²SCAN relaxed them. The saddle needn't lie beside the lowest form.", "space_group": "F-43m (216)", "conventional_cell_ang": [[5.666, 0.0, 0.0], [0.0, 5.666, 0.0], [0.0, 0.0, 5.666]], "supercell_ang": [[0.0, 11.332, 11.332], [11.332, 0.0, 11.332], [11.332, 11.332, 0.0]], "lowest_form": ["Fe 0.00 0.00 0.00", "Se -1.39 -1.43 -1.42", "Se -1.39 1.44 1.42", "Se 1.45 -1.42 1.42", "Se 1.45 1.44 -1.42", "Zn -2.95 0.01 0.00", "Zn 0.03 0.01 -2.96", "Zn 0.03 0.00 2.97", "Zn 2.99 0.01 0.00", "Zn 0.03 -2.99 0.01", "Zn 0.03 3.00 0.00"], "highest_saddle": ["Fe 0.00 0.00 0.00", "Se -0.63 -0.63 -2.23", "Se -0.63 2.23 0.63", "Se 2.23 -0.63 0.63", "Zn 0.86 -2.33 -0.87", "Zn 0.86 0.87 2.33", "Zn -2.33 0.87 -0.87", "Zn -2.03 -2.03 2.03", "Se -3.48 -0.63 0.63", "Se -0.62 -3.49 0.63", "Se -0.62 -0.63 3.49", "Se 2.22 2.21 -2.21", "Zn 3.68 0.84 -0.84", "Zn 0.84 0.84 -3.68", "Zn 0.84 3.68 -0.84"]}, "warnings_in_any_run_including_those_set_aside": {"cutoff_below_recommended": "The cutoff of 420 eV is below the recommended 500 eV.", "changed_orbitals": "An atom's p, d or f electrons moved to other orbitals or atoms between two SCF runs.", "neb_electronic_states": "The barrier may be based on energies from two different electronic states.", "neb_end_point": "The last end point is roughly 0.003 eV above its minimum, with a residual force of 0.0362 eV/Å, so the barrier from this end point is underestimated."}, "run_times": ["a first look at one charge, with several r²SCAN relaxations side by side, in our DFT code (65 atoms): 3,669 s on 16 vCPUs (AMD EPYC).", "a stretch of the search, which is many r²SCAN relaxations and elastic bands, in our DFT code, 7 runs (65 to 129 atoms): 561 to 7,413 s each on 32 vCPUs (AMD EPYC).", "r²SCAN single point, in our DFT code, 4 runs (65 atoms): 72 to 233 s each on 16 vCPUs (AMD EPYC).", "r²SCAN single point, at the higher cutoff and on the finer mesh, in our DFT code, 2 runs (129 atoms): 471 to 1,185 s each on 16 vCPUs (AMD EPYC).", "relaxations in r²SCAN and then in HSE06, in our DFT code (65 atoms): 824 s on 16 vCPUs (AMD EPYC).", "relaxations in r²SCAN and then in HSE06, in our DFT code (65 atoms): 767 s on 32 vCPUs (AMD EPYC).", "elastic bands in r²SCAN and then in HSE06, with their ends' relaxations, in our DFT code, 2 runs (65 atoms): 2,652 to 4,595 s each on 32 vCPUs (AMD EPYC, Intel Xeon)."]}